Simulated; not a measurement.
{"formula": "VFe9Al2", "space_group": "P4/mmm", "property": "plasma frequency and Fermi velocity", "method": {"name": "r²SCAN", "program": "The DFT code and BoltzTraP2 26.3.1", "known_error": "In our tests on 28 metals, its plasma frequencies missed the measured ones by 13% in the median and were mostly too high, most of all in the magnets Fe and FeSn, at 1.7 and 2.6 times the measured."}, "notes": ["BoltzTraP2 interpolated the bands from 355 irreducible k-points. The sums over the Fermi surface are at 300 K, without spin–orbit coupling. The plasma frequency is Drude's, unscreened. All electrons are taken to have one mean free path λ, which isn't calculated. Correlations that make electrons heavier are left out.", "These are the figures of the magnetic order that is given, and can change much with that order.", "The remaining notes are on the crystal's structure and ground state.", "r²SCAN puts the magnetic metals Cr, Fe and Co too low in energy beside many of their compounds, so one that has been made can seem unstable, most of all where that element is among its competing phases.", "r²SCAN can give a metal moments that are too large, or that the real one lacks, and can choose the wrong order."], "caution": "The crystal's structure or ground state is in some doubt; see the notes after the results.", "values": {"plasma_frequency_eV": 3.19, "rms_fermi_velocity_1e5_m_per_s": 3.35, "resistivity_times_mean_free_path_1e-16_ohm_m2": 19.2, "lowest_plasma_frequency_eV": 2.72, "highest_plasma_frequency_eV": 3.4, "resistivity_times_mean_free_path_along_best_axis_1e-16_ohm_m2": 17.0, "resistivity_times_mean_free_path_along_worst_axis_1e-16_ohm_m2": 25.8, "spin_polarisation_of_current_percent": 20}, "structure": {"cell": {"a": 3.565, "c": 11.393}, "sites": [["V", "1a", 0, 0, 0], ["Fe", "1c", 0.5, 0.5, 0], ["Fe", "2e", 0, 0.5, 0.5], ["Fe", "2h", 0.5, 0.5, 0.337], ["Fe", "4i", 0, 0.5, 0.1722], ["Al", "2g", 0, 0, 0.3358]], "relaxed_in": "r²SCAN", "starting_structure": "a guess, made by putting other elements into another crystal's structure, and relaxing or resizing it with learned potentials"}, "ground_state": {"method": "r²SCAN", "program": "dft", "energy_above_hull_meV_per_atom": 60, "magnetic_order": "ferrimagnetic"}, "notes_on_the_results": {"notes": ["The plasma frequency is 3.40 eV in the ab plane and 2.72 along c, with a root mean square of 3.19.", "The resistivity times λ is 17.0 × 10⁻¹⁶ Ω m² in the ab plane and 25.8 along c, with a harmonic mean of 19.2.", "The mean plasma frequency is 2.47 eV for the majority spin and 2.02 eV for the minority spin, which add in squares. In these sums the two spins have 0.10 and 0.32 states per eV and atom, with root-mean-square velocities of 5.26 and 2.44 × 10⁵ m/s. With one relaxation time, the current's spin polarisation is 20%, in favour of the majority spin.", "The remaining notes are on the crystal's structure and ground state.", "Started from a learned potential's guess instead, DFT relaxes the crystal into another form, with space group P4/mmm and 12.05 Å³ per atom, which is 29 meV per atom lower, and which the energy above the hull doesn't count."]}, "run_times": {"this_property": ["r²SCAN single point with band energies, 5 runs (12 atoms, 588 k-points, spin-polarised): from 14 s (bands at 140 k-points) to 75 s (bands at 355 k-points) on 16 vCPUs, summing to 2.5 min.", "BoltzTraP2, band interpolation and Boltzmann transport, 3 runs (12 atoms, 17 bands): from 6 s (60 irreducible k-points) to 10 s (355 irreducible k-points) on 4 vCPUs (AMD EPYC), summing to 23 s.", "Together these used 41 vCPU-minutes."]}}